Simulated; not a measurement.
{"title": "Electromigration: the electrons' wind on Al as it jumps into a vacancy of Al3Lu", "method": "Plane-wave PAW DFT, at 570 eV with a Fermi–Dirac smearing of 0.1 eV and no spin–orbit coupling, in a cell of 128 sites at the cold lattice. r²SCAN relaxed this named jump's ends, from shaken starts, and its path, by a nudged elastic band of five images that also tried three routes to the side, and searched its start and top for lower electronic states. Other routes through the crystal weren't searched here. On a spline through that band, and with no further relaxation, 11 images (half of them by symmetry) gave self-consistent Hamiltonians on 4×4×4 k-points, which the program projected on s, p and d orbitals on 2×2×2. The highest energy is that of a parabola through the top three. The wind is from our own script, and not from that program. It sets each Hamiltonian into the infinite crystal, solves for the scattered waves at the Fermi level (broadened by 0.06 eV) to all orders, fills them as a current would with one relaxation time for all, and sums their work on the atom and its yielding neighbours. Between images it interpolates the Hamiltonians by a cubic, and takes more points of that wherever the force peaks. PBEsol, RPBE and LAK take the same path, scaled to each one's own volume of the crystal, and start from the same spin state. This is a jump in the bulk, whereas atoms in a thin line mostly move along its boundaries and faces. LAK's energies aren't given.", "our tests": "From cells of 64 sites to ones of 108 or 125, r²SCAN's K changed by 1 to 11% for the own atoms of Al, Cu and Mo, by 9 µΩ·cm (over half of a value near zero) for Rh's, and by 40% for Ni in NiAl. From about 100 sites to twice as many, it changed by 7% for that jump and by 4% for one of Al in CuAl2. Twice as many images changed it by 2% or less for Mn in Cu and Nb in Al3Nb, by 3 and 12 µΩ·cm (17% and nearly all, of values near zero) for Ir in IrAl and Rh in RhSi, and by 6 to 48% for Co in Cu, Rh, Ir, W and Co2Si, whose electronic state seems to switch on the way. A band of 11 images changed it by at most 5% in five crooked jumps, and twice the broadening raised Mo's by 11%. On unrelaxed jumps in PBEsol, a rough second route through the program's own linear response gave the force at the top within about 15% in Cu and Al and 35% in Mo. The single relaxation time is untested, and matters most where electrons and holes nearly cancel.", "lab check": "This method missed its lab check. Against 14 firmly measured effective charges times resistivities, nearly all in noble or simple metals, the main method had the wrong sign in 1 (sodium, whose cold cell distorted), and erred by a factor of 1.7 on average, with a wrong sign counted as tenfold. Against 14 less certain ones it had the wrong sign in 4, and the factor was 3.3. In transition metals its sign was wrong in 3 of 4. Most measurements include the direct force, and laboratories differ severalfold. We found none for Ru, Mo, Rh, Ir, W or a compound.", "host": {"formula": "Al3Lu", "structure": "L12", "space group": "Pm-3m (221)", "a, b and c in r²SCAN, Å": [4.161, 4.161, 4.161]}, "jump": {"sites": "from the Al site to another", "length, Å": 2.94, "in units of a, b and c": [0.5, 0.0, 0.5], "its path, in r²SCAN": "With its copies this jump leads through the whole crystal. The path bends 0.5 Å off the straight line."}, "result": {"about": "K is the current's work over the whole jump, divided by the jump's length, the charge e and the current density. It's negative where the atom is pushed along the electrons' flow, towards the anode, and K over the metal's resistivity is the wind's part of this jump's effective charge Z*. The field's direct force isn't in it. An element's measured Z* combines all the jumps that carry it through the crystal, and a solute's also has the flow of vacancies around it.", "the wind's coefficient K, in µΩ·cm, for a current along the jump": {"r²SCAN": -98, "PBEsol": -95, "RPBE": -106, "LAK": -105}, "K with the Fermi level 0.05 eV lower and higher, in r²SCAN": [-101, -96], "direction": "As calculated, with the current along the jump, the wind pushes it along the electrons' flow in each method, and their range is 11% of their mean. K's real sign may be the opposite, since this method often had the wrong sign against the few, uncertain measurements in transition metals.", "the size of its mean force at 10 MA/cm², in r²SCAN, eV/µm": 0.098, "the highest energy over the start, with no current, eV": {"r²SCAN": 0.92, "PBEsol": 0.91, "RPBE": 0.76}, "rates": {"about": "The common logarithm of (kT/h) exp(−E/kT), per second, for this jump once the vacancy is there, with the highest energy as E. The prefactor is assumed, so it may be a power of ten or two off. In our tests, larger cells changed such barriers by up to 7%, or by up to about 2.5 powers of ten at 105 °C.", "105 °C": {"r²SCAN": 0.6, "PBEsol": 0.8, "RPBE": 2.8}, "400 °C": {"r²SCAN": 6.3, "PBEsol": 6.3, "RPBE": 7.5}}}, "along the path, in r²SCAN": {"the atom's progress along the jump at each image, Å": [0.01, 0.26, 0.53, 0.83, 1.14, 1.47, 1.8, 2.11, 2.41, 2.67, 2.93], "energy at each image, eV": [0.0, 0.11, 0.37, 0.65, 0.85, 0.92, 0.85, 0.65, 0.37, 0.11, 0.0], "K in each stretch between images, µΩ·cm": [-6, -29, -81, -152, -195, -195, -152, -81, -29, -6], "its nearest atoms in r²SCAN, Å": {"at the start": ["2 Al at 2.91", "2 Al at 2.94", "2 Lu at 2.94", "3 Al at 2.95", "2 Lu at 2.95"], "at the top": ["2 Al at 2.56", "2 Al at 2.87", "1 Lu at 2.90", "1 Lu at 2.91"]}, "the whole defect's resistivity, µΩ·cm per at.%": {"by our script, with Ziman's formula, along the jump": {"at the start": 10.9, "at the middle image": 13.2}, "at the start, as a mean over directions": {"by that formula": 11.7, "by the program's own solver, in r²SCAN": 11.0}}}, "series": ["The electrons' wind on the host atoms in conductors for wiring"], "structures, in r²SCAN": {"crystal": {"primitive vectors, Å": [[4.1607, 0.0, 0.0], [0.0, 4.1607, 0.0], [0.0, 0.0, 4.1607]], "atoms, Å": ["Lu 0 0 0", "Al 0 2.0803 2.0803", "Al 2.0803 2.0803 0", "Al 2.0803 0 2.0803"], "supercell, in primitive vectors": [[2, 2, 2], [-2, 2, -2], [-2, -2, 2]]}, "the jump's two sites, Å": [[0.0, 2.0803, 2.0803], [2.0803, 2.0803, 4.1607]], "the atom and its nearest at the start, from its first site": ["Al 0.022 0 -0.005", "Al 2.08 -2.06 -0.004", "Al 2.081 2.06 -0.004", "Al -2.048 0 2.081", "Lu 0.01 -2.071 2.08", "Lu 0.01 2.071 2.08", "Al -2.075 0 -2.071", "Lu 0.001 -2.08 -2.09", "Lu 0.001 2.08 -2.09", "Al 2.081 0 -2.115", "Al -2.072 -2.079 0", "Al -2.072 2.08 -0.001", "Al 4.141 0.001 -0.004", "Al 0.001 4.153 -0.001", "Al 0.002 -4.153 0", "Al 0 0 -4.168", "Al 0.021 -0.001 4.165", "Al -4.159 0 -0.001"], "the atom and its nearest at the top, from its first site": ["Al 1.427 0.002 0.662", "Al 2.112 2.371 -0.034", "Al 2.114 -2.368 -0.034", "Al 4.207 -0.001 -0.049", "Al 2.129 0 -2.126", "Lu 0.012 -2.11 2.07", "Lu 0.01 2.11 2.071", "Lu 4.121 2.052 2.06", "Lu 4.122 -2.054 2.06", "Lu 0.02 2.054 -2.043", "Lu 0.02 -2.054 -2.044", "Al 0.027 -0.001 4.115", "Al -2.034 -0.001 2.054", "Al 2.075 2.07 4.161", "Al 2.076 -2.072 4.161", "Al -2.078 -2.07 0.005", "Al -2.079 2.07 0.004", "Al 4.136 0 4.166", "Lu 4.183 2.107 -2.103", "Lu 4.183 -2.107 -2.104", "Al -2.084 0 -2.058"]}, "run_times": ["r²SCAN relaxation of the perfect crystal (4 atoms): 10 s on 8 vCPUs (AMD EPYC).", "r²SCAN relaxations and nudged elastic band in the DFT code (127 atoms): 7,663 s on 16 vCPUs (Intel Xeon 6975P-C).", "r²SCAN single points along a jump, with their models in local orbitals, in the DFT code (127 atoms): 4,036 s on 32 vCPUs (AMD EPYC 9755).", "PBEsol stresses of the perfect crystal, for its volume, in the DFT code (4 atoms): 12 s on 8 vCPUs (AMD EPYC).", "PBEsol single points along a jump, with their models in local orbitals, in the DFT code (127 atoms): 1,603 s on 32 vCPUs (AMD EPYC).", "RPBE stresses of the perfect crystal, for its volume, in the DFT code (4 atoms): 13 s on 8 vCPUs (AMD EPYC).", "RPBE single points along a jump, with their models in local orbitals, in the DFT code (127 atoms): 3,845 s on 32 vCPUs (AMD EPYC 9755).", "LAK stresses of the perfect crystal, for its volume, in the DFT code (4 atoms): 23 s on 8 vCPUs (Intel Xeon).", "LAK single points along a jump, with their models in local orbitals, in the DFT code (127 atoms): 1,765 s on 32 vCPUs (AMD EPYC).", "r²SCAN residual resistivity in the DFT code (127 atoms): 524 s on 16 vCPUs (Intel Xeon)."]}